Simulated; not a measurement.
{"film": "hydrogenated amorphous silicon, with 10% H", "gas": "HF", "method": "Plane-wave PAW DFT in VASP 6.6.1, at Γ, in fixed periodic cells with one neutral molecule or atom of the gas. The learned potential PET-MAD-S 1.6, with D3, proposed the sites and paths, and chose the optimiser's steps. Any structure here was then relaxed on r²SCAN+rVV10's own forces, with a cutoff of 400 eV and VASP's standard PAW datasets for most non-metals. Those settings also gave the vibrations, and leave multiple bonds such as N₂'s about 1% too long. Energies are single points at those structures, with more accurate datasets and a cutoff of 600 eV, in r²SCAN+rVV10, rev-vdW-DF2, PBE0-D3(BJ) and r²SCAN. The last lacks long-range dispersion, and any of them may prefer another site or path than the first's. Spin is assumed to be absent. Energies have no zero-point or thermal term, unless they say so.", "cells": "The film is modelled by 6 periodic cells, with no surface, which were chosen from 20 for a low energy, a wide gap and few dangling bonds. First learned NEP potentials quenched them from the melt at a median of about 20 K/ps and a chosen density, with springs against gas molecules, and the learned PET-MAD-S 1.6 annealed those. r²SCAN, in an earlier build of our DFT code, then aged each by keeping whichever of over 100 local disturbances lowered it, and r²SCAN+rVV10 relaxed it to zero stress. This case tried 5 of them, with their atoms relaxed again in VASP.", "check_against_measurements": "This case has no verdict of its own. r²SCAN+rVV10's medians, with zero-point energy, were compared with measurements by marks that were set beforehand. Plain, melt-quenched amorphous SiO₂ passes, against silica glass. For He, Ne, H₂, O₂, Ar and N₂ the barriers to diffusion are off by 0.11 eV (14%) on average, and the permeabilities, at 200 to 1,000 °C, by a factor of 5. With Kr too, the permeabilities' activation energies are off by 0.16 eV (19%). Ar's barriers are too high, and O₂'s and N₂'s too low. SiO₂ of ordinary density that was built by bond switching is too open: its permeabilities are about 30 times too high, and their activation energies just miss their mark of 25%. A looser set of four barriers to diffusion, whose real films may differ from these cells, is off by 44%, and misses its mark of 35%. He's in amorphous ZrSiO₄ is within 1%, and water's is too low by under 10% in SiO₂ and by about a quarter in porous SiCOH, but H₂'s in hydrogenated carbon is six times too high. Against membranes that probably have pores or defects, with no mark, the activation energies of He and H₂ in SiC:H are six to eight times too high, and in the most methylated SiCOH, He's is about 20% too high and CO₂'s a third of the measured one. So a deposited film may pass a gas far more easily than these cells do.", "known_errors": "These are of the barrier to permeation in r²SCAN+rVV10, with percentages of the values' mean size. A case's cells scatter by 0.42 eV (37%) on average, as a standard deviation, so a median of five is itself rough. In cells of 22 films, nearly all of light elements, eight k-points or single points in a second code (our DFT code) each moved it by under 0.01 eV (under 1%) on average. Relaxing at the final settings moved it by 0.02 eV (1%), mostly through one cell that fell by a fifth. In the learned potential, eight copies of the cell with one molecule lowered it by 0.04 eV (3%) on average, and by up to 0.12 eV, in the 20 that converged. A harder search from another seed gave the same value, to 0.03 eV, in 24 of 28 cells, a lower one in two, a higher one in one, and no path in one. ", "film_alone": {"atoms_in_a_cell": {"H": 12, "Si": 108}, "density_g_per_cm3": 2.16, "median_gap_at_Γ_eV": {"r²SCAN+rVV10": 1.17, "rev-vdW-DF2": 1.01, "PBE0-D3(BJ)": 2.23, "r²SCAN": 1.18}}, "definitions": "A cell's path is the lowest that was found on which the gas can go on without end, in any one direction, through the periodic film. A window is a narrow place between two voids, and a top is a maximum of the energy along a path. The barrier to permeation is the highest top's energy minus the free gas's, and is negative where the whole path lies below that. The barrier to diffusion is that top's energy minus the cell's lowest site's, for a gas that has come to equilibrium among the sites. The gas has to stay whole, with no new covalent bond, though it may bind to a metal's ion, and H₂O, NH₃, HF and H₂ to any cation. Nothing here includes pinholes, cracks, grain boundaries, pores wider than a cell or transport after a reaction, any of which can carry far more in a real film. The potential searched the windows, dropping any hop in which the gas reacts, and it alone shows that a path joins up. DFT converged those of its tops that could be the highest, and their rivals, and then relaxed to both sides of the highest. A ring is a loop of the film's bonds at that top. The gas is followed in straight lines from the top to the minima on both sides, and may cross the smallest ring well before or after the top, which counts only if that ring is still whole. A larger ring is also named if one was found around the gas at the top. A top's lowest vibration is taken for the one along the path, and is left out. The gas's vibrations are harmonic, with the film held. One whose force constant is negative or under 0.05 eV/Å² is listed as soft, and is raised to that wherever it's used. The film's strain energy is that of its atoms as they stand, with the gas taken away, minus the relaxed film's. Two of the film's atoms count as bonded up to 0.33 Å beyond their covalent radii's sum, but not a metal to a metal, Si or Ge, nor two cations that only share an edge. A bond is listed as broken or made only if their distance also changes by more than 0.5 Å.", "cells_with_a_value": 5, "doubts": ["Some of these results are doubtful; see the notes after them."], "median_barrier_to_permeation_eV": {"r²SCAN+rVV10": 2.32, "rev-vdW-DF2": 2.15, "PBE0-D3(BJ)": 2.51, "r²SCAN": 2.49}, "methods_with_dispersion_agree_on_that": {"on_the_sign": true, "spread_eV": 0.36, "as_a_percent_of_r²SCAN+rVV10's": 16}, "median_barrier_to_diffusion_eV": {"r²SCAN+rVV10": 2.68, "rev-vdW-DF2": 2.53, "PBE0-D3(BJ)": 2.83, "r²SCAN": 2.71}, "r²SCAN+rVV10's_medians_with_the_gas's_zero-point_energy_eV": {"permeation": 2.32, "diffusion": 2.65}, "rough_permeability": {"about": "By transition-state theory at each cell's highest top alone: (kT/h) × (q_top/q_gas) × exp(−E/kT) × L²/(3V) ÷ RT. E is the barrier to permeation with no zero-point energy, L the path's repeat and V the cell's volume. q_top is the partition function of the gas's vibrations there, less the lowest, and q_gas the free ideal gas's in a unit volume, both from the bottoms of their wells. Every method takes r²SCAN+rVV10's vibrations. For a dilute gas, the flux through a film is this times the difference in pressure, divided by the thickness. It leaves out other paths and tops, tunnelling, the film's own motion and any change in the film on heating. It's therefore uncertain by a power of ten at best, and by many where the barrier is high, the film is cold or the cells differ.", "median_log10_of_mol_per_m_s_Pa": {"25 °C": {"r²SCAN+rVV10": -53.7, "rev-vdW-DF2": -50.9, "PBE0-D3(BJ)": -57.1, "r²SCAN": -56.7}, "200 °C": {"r²SCAN+rVV10": -39.2, "rev-vdW-DF2": -37.5, "PBE0-D3(BJ)": -41.4, "r²SCAN": -41.1}, "400 °C": {"r²SCAN+rVV10": -31.9, "rev-vdW-DF2": -30.6, "PBE0-D3(BJ)": -33.3, "r²SCAN": -33.2}}, "r²SCAN+rVV10's_in_each_cell": {"25 °C": [-71.4, -33.4, -56.5, -27.8, -53.7], "200 °C": [-50.7, -26.7, -41.1, -23.1, -39.2], "400 °C": [-40.2, -23.3, -33.3, -20.7, -31.9]}}, "by_cell": {"cell 1": {"search": "The potential tried 72 windows and relaxed 60 hops among 96 sites, in 37,690 force calls. The path repeats after 12.9 Å. DFT was run at 1 of its 9 tops, and at 0 of rival paths.", "highest_top": {"energy_above_the_free_gas_eV": {"r²SCAN+rVV10": 3.3, "rev-vdW-DF2": 3.17, "PBE0-D3(BJ)": 3.29, "r²SCAN": 3.46}, "r²SCAN+rVV10": {"it_is": "a converged saddle", "zero-point_energy_above_the_free_gas's_eV": 0.05, "gas's_wavenumbers_per_cm": [300, 320, 570, 580, 3090], "gas's_bonds_Å": [0.974], "nearest_contacts_Å": "H···Si 2.29, F···Si 2.31, F···Si 2.41, F···Si 2.45, F···Si 2.46, F···Si 2.53", "gas's_Bader_charge": -0.16, "from_its_centre_to_the_untouched_film's_nearest_atom_Å": 2.08, "film's_largest_move_Å": "Si 0.25", "film's_strain_energy_eV": 0.76, "film's_bonds_changed": "none", "gas's_atoms_from_its_centre_Å": "F 0.04 -0.01 0.02; H -0.78 0.25 -0.43", "film's_atoms_within_4_Å_of_that_centre": "Si -0.91 -2.07 0.50; Si 1.19 2.00 -0.63; Si 1.16 0.00 -2.16; Si -0.98 -0.28 2.25; Si -0.13 1.98 1.56; Si -0.82 -1.52 -1.88; Si 1.25 -2.93 0.77; Si -2.53 -0.02 -2.58; Si 0.70 -1.25 3.51; Si 3.02 -1.42 -2.08; Si 2.60 -1.90 2.33"}}, "barrier_to_diffusion_eV": {"r²SCAN+rVV10": 3.67, "rev-vdW-DF2": 3.49, "PBE0-D3(BJ)": 3.58, "r²SCAN": 3.68}, "the_step_across_that_top_in_r²SCAN+rVV10": {"gas's_move_Å": 4.6, "film's_largest_move_Å": 0.2, "smallest_ring_found_that_the_gas_passes_through": "Si₁₀", "top_above_the_minima_on_its_two_sides,_at_the_relaxations'_settings_eV": [3.38, 2.78]}}, "cell 2": {"search": "The potential tried 73 windows and relaxed 91 hops among 71 sites, in 52,294 force calls. The path repeats after 13.0 Å. DFT was run at 2 of its 8 tops, and at 5 of rival paths.", "highest_top": {"energy_above_the_free_gas_eV": {"r²SCAN+rVV10": 1.06, "rev-vdW-DF2": 1.1, "PBE0-D3(BJ)": 1.1, "r²SCAN": 1.21}, "r²SCAN+rVV10": {"it_is": "a converged saddle", "zero-point_energy_above_the_free_gas's_eV": 0.04, "gas's_wavenumbers_per_cm": [170, 350, 610, 890, 2650], "gas's_bonds_Å": [0.994], "nearest_contacts_Å": "H···H 1.22, H···Si 2.06, F···Si 2.32, H···H 2.56, F···Si 2.84, F···Si 2.89", "gas's_Bader_charge": -0.17, "from_its_centre_to_the_untouched_film's_nearest_atom_Å": 1.46, "film's_largest_move_Å": "H 0.69", "film's_strain_energy_eV": 0.51, "film's_bonds_changed": "none", "gas's_atoms_from_its_centre_Å": "F -0.03 0.04 0.00; H 0.64 -0.69 -0.02", "film's_atoms_within_4_Å_of_that_centre": "H 1.09 -1.82 -0.05; Si 0.04 2.32 0.40; Si -0.24 -2.52 0.30; Si 2.29 1.73 -0.28; Si -1.50 2.09 -1.32; H 1.83 -0.57 -2.29; Si -2.84 0.07 -1.14; Si -1.77 -2.06 -1.45; Si -0.93 -1.86 2.47; Si -1.71 2.09 2.04; Si 2.24 0.85 -2.46; H -0.92 2.12 -2.69; Si -2.54 -0.08 2.72; H 1.23 1.49 -3.35; H -0.92 0.52 -3.79; H 1.94 -2.86 -1.93"}}, "barrier_to_diffusion_eV": {"r²SCAN+rVV10": 1.31, "rev-vdW-DF2": 1.3, "PBE0-D3(BJ)": 1.26, "r²SCAN": 1.29}, "the_step_across_that_top_in_r²SCAN+rVV10": {"gas's_move_Å": 5.5, "film's_largest_move_Å": 0.6, "smallest_ring_found_that_the_gas_passes_through": "Si₉", "larger_ring_found_around_the_gas_at_the_top": "Si₁₁", "top_above_the_minima_on_its_two_sides,_at_the_relaxations'_settings_eV": [0.67, 1.19]}}, "cell 3": {"search": "The potential tried 71 windows and relaxed 20 hops among 106 sites, in 14,660 force calls. The path repeats after 19.5 Å. DFT was run at 1 of its 12 tops, and at 0 of rival paths.", "highest_top": {"energy_above_the_free_gas_eV": {"r²SCAN+rVV10": 2.52, "rev-vdW-DF2": 2.36, "PBE0-D3(BJ)": 2.64, "r²SCAN": 2.69}, "r²SCAN+rVV10": {"it_is": "a converged saddle", "zero-point_energy_above_the_free_gas's_eV": -0.03, "gas's_wavenumbers_per_cm": [250, 300, 470, 640, 1960], "gas's_bonds_Å": [1.03], "nearest_contacts_Å": "H···Si 1.87, H···Si 2.15, F···Si 2.24, F···Si 2.30, H···Si 2.46, F···Si 2.56", "gas's_Bader_charge": -0.3, "from_its_centre_to_the_untouched_film's_nearest_atom_Å": 1.93, "film's_largest_move_Å": "Si 0.34", "film's_strain_energy_eV": 0.71, "film's_bonds_changed": "none", "gas's_atoms_from_its_centre_Å": "F 0.02 0.04 0.02; H -0.38 -0.84 -0.33", "film's_atoms_within_4_Å_of_that_centre": "Si -0.91 0.98 1.82; Si 1.73 -0.49 -1.43; Si -2.58 0.08 0.30; Si 1.23 1.94 1.24; Si -0.19 -2.12 -1.67; Si 2.81 0.32 0.55; Si -2.08 -2.15 -0.23; Si -0.20 -0.98 2.88; H 1.26 -1.11 2.59; Si 1.52 1.65 -2.43; Si 0.80 3.19 -0.73; Si -2.56 1.82 -1.28; Si -1.18 -2.85 1.80; H 3.21 -0.67 1.59; Si -1.47 3.59 -0.08"}}, "barrier_to_diffusion_eV": {"r²SCAN+rVV10": 2.93, "rev-vdW-DF2": 2.75, "PBE0-D3(BJ)": 2.98, "r²SCAN": 2.96}, "the_step_across_that_top_in_r²SCAN+rVV10": {"gas's_move_Å": 5.0, "film's_largest_move_Å": 0.6, "smallest_ring_found_that_the_gas_passes_through": "Si₇", "top_above_the_minima_on_its_two_sides,_at_the_relaxations'_settings_eV": [1.14, 2.31]}}, "cell 4": {"search": "The potential tried 71 windows and relaxed 19 hops among 55 sites, in 13,622 force calls. The path repeats after 13.6 Å. DFT was run at 1 of its 5 tops, and at 1 of rival paths.", "highest_top": {"energy_above_the_free_gas_eV": {"r²SCAN+rVV10": 0.72, "rev-vdW-DF2": 0.75, "PBE0-D3(BJ)": 0.75, "r²SCAN": 0.86}, "r²SCAN+rVV10": {"it_is": "a converged saddle", "zero-point_energy_above_the_free_gas's_eV": 0.05, "gas's_wavenumbers_per_cm": [180, 330, 560, 690, 3110], "gas's_bonds_Å": [0.97], "nearest_contacts_Å": "H···H 1.22, F···H 2.06, F···H 2.15, H···Si 2.18, H···H 2.48, F···Si 2.65", "gas's_Bader_charge": -0.12, "from_its_centre_to_the_untouched_film's_nearest_atom_Å": 1.39, "film's_largest_move_Å": "H 0.76", "film's_strain_energy_eV": 0.58, "film's_bonds_changed": "none", "gas's_atoms_from_its_centre_Å": "F 0.02 0.04 -0.02; H -0.41 -0.71 0.42", "film's_atoms_within_4_Å_of_that_centre": "H 1.28 -0.88 -1.38; H -1.00 -1.56 1.07; H 0.36 1.62 -1.44; Si -0.09 2.65 -0.47; H 0.79 -2.74 -0.33; Si -1.02 -1.01 2.49; Si 0.76 2.37 1.76; Si 1.68 -0.31 -2.67; Si -1.18 1.35 2.67; H -2.50 0.20 -2.26; Si -2.46 2.92 -0.46; Si 2.92 1.20 2.31"}}, "barrier_to_diffusion_eV": {"r²SCAN+rVV10": 1.04, "rev-vdW-DF2": 1.01, "PBE0-D3(BJ)": 0.97, "r²SCAN": 1.04}, "the_step_across_that_top_in_r²SCAN+rVV10": {"gas's_move_Å": 5.3, "film's_largest_move_Å": 0.2, "smallest_ring_found_that_the_gas_passes_through": "Si₁₄", "larger_ring_found_around_the_gas_at_the_top": "Si₁₆", "top_above_the_minima_on_its_two_sides,_at_the_relaxations'_settings_eV": [0.96, 0.97]}}, "cell 5": {"search": "The potential tried 71 windows and relaxed 55 hops among 96 sites, in 34,019 force calls. The path repeats after 13.3 Å. DFT was run at 6 of its 8 tops, and at 4 of rival paths.", "highest_top": {"energy_above_the_free_gas_eV": {"r²SCAN+rVV10": 2.32, "rev-vdW-DF2": 2.15, "PBE0-D3(BJ)": 2.51, "r²SCAN": 2.49}, "r²SCAN+rVV10": {"it_is": "a converged saddle", "zero-point_energy_above_the_free_gas's_eV": 0.0, "gas's_wavenumbers_per_cm": [160, 200, 290, 430, 3090], "gas's_bonds_Å": [0.97], "nearest_contacts_Å": "H···Si 2.22, H···Si 2.25, H···Si 2.68, F···Si 2.69, F···Si 2.82, F···Si 2.83", "gas's_Bader_charge": -0.18, "from_its_centre_to_the_untouched_film's_nearest_atom_Å": 2.02, "film's_largest_move_Å": "Si 1.02", "film's_strain_energy_eV": 1.78, "film's_bonds_changed": {"broken": {"Si–Si": 1}}, "gas's_atoms_from_its_centre_Å": "F 0.01 -0.05 -0.02; H -0.13 0.86 0.30", "film's_atoms_within_4_Å_of_that_centre": "Si 2.67 0.38 0.05; Si 0.36 0.03 2.80; Si -1.74 0.10 -2.22; Si 0.34 -0.73 -2.74; Si -2.75 -1.00 -0.42; Si -0.70 2.05 2.09; Si 0.10 -2.22 2.07; Si -1.32 -2.75 0.26; Si -0.25 3.08 -0.07; Si 2.68 -1.82 -0.43; Si -1.28 2.37 -2.16; Si 2.62 0.44 2.35; Si 1.35 -2.71 -2.10"}}, "barrier_to_diffusion_eV": {"r²SCAN+rVV10": 2.68, "rev-vdW-DF2": 2.53, "PBE0-D3(BJ)": 2.83, "r²SCAN": 2.71}, "the_step_across_that_top_in_r²SCAN+rVV10": {"gas's_move_Å": 1.2, "film's_largest_move_Å": 1.4, "smallest_ring_found_that_the_gas_passes_through": "Si₁₀", "top_above_the_minima_on_its_two_sides,_at_the_relaxations'_settings_eV": [0.41, 1.39]}}}, "notes_on_the_results": {"doubts": ["The gas broke up or bonded to the film in 140 of the learned potential's 1272 relaxations to a site, and in r²SCAN+rVV10's runs at 1 of 37 sites and tops. Those runs are left out. Many starts force it into tight places, so that share isn't a likelihood. Such a reaction could hold it more tightly, or carry it through in another form. A path also has to go round any hop in which it reacts, which can make the barrier far higher.", "The search in cell 2 stopped at its limit, so a lower path is more likely to have been missed there.", "At cell 5's highest top, r²SCAN+rVV10's gap is only 0.23 eV, so another electronic state may be lower.", "In cell 5, r²SCAN+rVV10 confirmed no saddle at 1 of the path's tops, and slid well aside and below the proposal there, so the value may be too low."]}, "run_times": ["r²SCAN+rVV10 relaxation and vibrations of the free gas, in VASP (2 atoms): 341 s on 16 vCPUs (Intel Xeon).", "single points in r²SCAN+rVV10, then rev-vdW-DF2, then r²SCAN, then PBE0-D3(BJ), in VASP, 16 runs (2 to 122 atoms): 238 to 3,192 s each on 16 vCPUs (AMD EPYC, Intel Xeon).", "r²SCAN+rVV10 relaxation of the film alone, in VASP, 8 runs (120 atoms): 241 to 763 s each on 16 vCPUs (AMD EPYC, Intel Xeon).", "the search for sites and paths with the learned potential PET-MAD-S 1.6, 5 runs (122 atoms): 1,564 to 10,305 s each on 16 vCPUs (AMD EPYC, Intel Xeon).", "r²SCAN+rVV10 relaxation of the gas at a site, in VASP, 16 runs (122 atoms): 198 to 1,243 s each on 16 vCPUs (AMD EPYC, Intel Xeon).", "r²SCAN+rVV10 search for the saddle at a top, in VASP, 21 runs (122 atoms): 337 to 3,579 s each on 16 vCPUs (AMD EPYC, Intel Xeon).", "r²SCAN+rVV10 relaxations from both sides of the highest top, in VASP, 5 runs (122 atoms): 2,246 to 3,365 s each on 16 vCPUs (AMD EPYC, Intel Xeon).", "single points in r²SCAN+rVV10, in VASP, 10 runs (120 atoms): 316 to 715 s each on 16 vCPUs (AMD EPYC, Intel Xeon).", "r²SCAN+rVV10 vibrations of the gas in the held film, in VASP, 10 runs (122 atoms): 741 to 1,516 s each on 16 vCPUs (AMD EPYC, Intel Xeon)."]}